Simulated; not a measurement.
{"formula": "Cs2NaIrF6", "space_group": "Fm-3m", "property": "refractive index and optical absorption", "method": {"name": "r²SCAN by independent particles, moved to HSE06's gap, without excitons, local fields, phonons or spin–orbit coupling", "program": "dft", "known_error": "In our tests on 54 crystals with direct gaps over 1.2 eV, it missed the refractive index measured below the gap by 3% on average, while Abbe numbers were about a quarter too high, and absorption near the edge was often only half the measured."}, "notes": ["If p, d or f levels of Ir form a band edge, spin–orbit coupling mixes them, which can brighten a weak or forbidden transition, though not one that parity forbids.", "If this gap lies between the filled and the empty d levels of Ir, excitations within that shell can absorb light far below it.", "The onsets share the error of HSE06's gap. We have no test on such crystals, and in our tests on nine compounds of Pd, Pt or Ir without moments, none an oxide, fluoride or chloride, HSE06 missed the measured gap by 0.3 eV on average, either way.", "The remaining notes are on the crystal's structure and ground state.", "In our tests on compounds of Rh, Ir, Pd, Pt or Au with oxygen or a halogen, the gap in r²SCAN was typically 30 to 50% narrower than HSE06's, which may itself be too wide.", "With spin–orbit coupling a gap in r²SCAN is usually too narrow, so it needn't be nearer the real one than the gap without."], "caution": "Some of these results are doubtful; see the notes after them.", "structure": {"cell": {"a": 8.751}, "sites": [["Cs", "8c", 0.25, 0.25, 0.25], ["Na", "4a", 0, 0, 0], ["Ir", "4b", 0.5, 0.5, 0.5], ["F", "24e", 0.268, 0, 0]], "relaxed_in": "r²SCAN", "starting_structure": "a calculated one from the Materials Project"}, "values": {"refractive_index_at_long_wavelengths": 1.59, "electronic_permittivity": 2.52, "refractive_index_at_589_nm": 1.6, "abbe_number": 76, "onset_of_direct_absorption_at_1_per_μm_eV": 4.88, "onset_above_band_gap_eV": 0.42, "onset_of_direct_absorption_at_10_per_μm_eV": 8.51, "direct_absorption_at_589_nm_per_μm": 0, "efficiency_of_an_ideal_solar_cell_0.5_μm_thick_by_direct_absorption_percent": 0.0}, "ground_state": {"method": "r²SCAN", "program": "dft", "energy_above_hull_meV_per_atom": 0, "magnetic_order": "none"}, "notes_on_the_results": {"notes": ["Every transition is moved up by 1.63 eV, which makes the least direct gap 4.46 eV, as in HSE06. That is also its band gap.", "The transition across r²SCAN's least direct gap, at X, is forbidden or nearly so: its Kane energy 2|p|²/m is under 0.01 eV. No transition at that point up to 3.0 eV higher has a mean Kane energy of 1 eV.", "Direct absorption that is under 1 per μm, but can still matter in a thick piece, begins at the least direct gap of 4.46 eV.", "Up to 11 eV, the mean ε₂, smoothed by 0.1 eV, has peaks of 1.5 at 8.8 eV and 7.0 at 9.8 eV.", "Spin–orbit coupling, which is left out, narrows the least direct gap by 0.30 eV, and may move the onsets by as much."]}, "run_times": {"this_property": ["HSE06 single point (10 atoms, 4×4×4 k-mesh): 12 s on 16 vCPUs (Intel Xeon).", "r²SCAN single point with independent-particle optics (10 atoms, 5×5×5 k-mesh, 83 bands, k·p interpolation between the k-points): 22 s on 4 vCPUs (Intel Xeon).", "r²SCAN single point with independent-particle optics (10 atoms, 5×5×5 k-mesh, 1 k-point for the optics, 23 empty bands): 9 s on 4 vCPUs (Intel Xeon).", "Together these used 5.3 vCPU-minutes."]}}